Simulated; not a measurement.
{"formula": "Y4MgCr3O12", "space_group": "P-1", "property": "infrared spectrum", "method": {"name": "PBEsol+U (U = 2.8 eV on Cr), from the harmonic vibrations at Γ and the Born charges", "program": "dft", "known_error": "In our tests of r²SCAN on 200 measured infrared and Raman lines of 41 crystals, half of the frequencies were within 1.6% and nine in ten within 7%, soft ones worst, but no intensity was compared with a measurement; none of those tests was on a magnet or was in PBEsol+U."}, "notes": ["By symmetry, the optical modes are 24Ag, seen in Raman spectra alone; and 33Au, seen in infrared spectra alone.", "Only a few kinds of bond are examined in naming a mode's motion, so it may also stretch others.", "The lines are at their harmonic, transverse frequencies. Stability away from Γ wasn't calculated. Intensities are areas, averaged over directions and for a mole of the formula as it's written. A relative one has the largest as 100, and is null where symmetry forbids the line. Only the main shares of the kinetic energy are given.", "The remaining notes are on the crystal's structure and ground state.", "In our tests on oxides, the gap in r²SCAN with a U missed measured ones by 0.5 eV on average, and was about as often too wide as too narrow.", "r²SCAN+U can choose the wrong magnetic order, or give one to a crystal that really has none."], "caution": "Some of these results are doubtful; see the notes after them.", "structure": {"cell": {"a": 5.24, "b": 5.526, "c": 7.577, "alpha": 90.12, "beta": 90.12, "gamma": 90.16}, "sites": [["Y", "2i", 0.0182, 0.43, 0.749], ["Y", "2i", 0.4871, 0.9353, 0.7478], ["Mg", "1a", 0, 0, 0], ["Cr", "1b", 0, 0, 0.5], ["Cr", "1e", 0.5, 0.5, 0], ["Cr", "1h", 0.5, 0.5, 0.5], ["O", "2i", 0.1045, 0.9627, 0.253], ["O", "2i", 0.1939, 0.6968, 0.5553], ["O", "2i", 0.2066, 0.6843, 0.9479], ["O", "2i", 0.3083, 0.1983, 0.5537], ["O", "2i", 0.3197, 0.209, 0.9453], ["O", "2i", 0.3925, 0.4625, 0.2487]], "relaxed_in": "r²SCAN+U (U = 1 eV on Cr)", "starting_structure": "a guess, made by putting other elements into another crystal's structure, and relaxing or resizing it with learned potentials"}, "values": {"infrared_active_lines": 33, "strongest_line_cm-1": null}, "ground_state": {"method": "r²SCAN+U", "program": "dft", "energy_above_hull_meV_per_atom": 5, "magnetic_order": "ferrimagnetic"}, "notes_on_the_results": {"notes": ["In r²SCAN+U the gap is under 0.3 eV, so the crystal was relaxed again in PBEsol+U, with a U of 2.8 eV on Cr. These results are for that crystal, and the structure that is given is the one from which it began. The new cell is 1.2% smaller, and its gap on the k-mesh is 0.19 eV. In PBEsol+U the gap is only 0.18 eV, under the 0.3 eV that we ask of an infrared spectrum. So the spectrum's numbers are only as calculated, and none but the number of lines counts as a value.", "The second strongest line, at 199 cm⁻¹, is 80% as strong as the strongest, so a small error could make them change places.", "The Born charges, as means over directions and each element's atoms, are 3.89 for Y, 2.43 for Mg, 3.78 for Cr and −2.44 for O. A line's dipole needn't follow from the mean Born charges, since their principal values run from 2.61 to 5.85 for Cr and from −3.71 to −1.51 for O."]}, "run_times": {"this_property": ["PBEsol+U single point, 10 runs (20 atoms, spin-polarised): from 13 s (24 k-points, light settings) to 49 s (48 k-points) on 4 vCPUs, summing to 4.8 min.", "PBEsol+U single point, 2 runs (20 atoms, spin-polarised): 29 s (192 k-points) and 51 s (180 k-points) on 16 vCPUs.", "PBEsol+U search for the lowest filling of the orbitals, 2 runs (20 atoms, 12 k-points, spin-polarised, light settings): 16 to 74 s each on 4 vCPUs (Intel Xeon).", "PBEsol+U relaxation (20 atoms, 90 k-points, spin-polarised, 6 steps): 26 s on 16 vCPUs (AMD EPYC).", "PBEsol+U single point with band energies, 3 runs (20 atoms, 180 k-points, spin-polarised): from 22 s (bands at 15 k-points) to 35 s (bands at 296 k-points) on 16 vCPUs (AMD EPYC), summing to 82 s.", "PBEsol+U DFPT Γ-point phonons, permittivity and Born charges with their ground state (20 atoms, 180 k-points, further k-points of its own for the field's response, spin-polarised): 17 min on 16 vCPUs (AMD EPYC).", "Together these used 5.7 vCPU-hours."]}}